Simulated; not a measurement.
{"formula": "Zr3CuO", "space_group": "Cmcm", "property": "electric field gradients and quadrupole couplings", "method": {"name": "r²SCAN", "program": "dft", "known_error": "In our tests on 74 crystals, 83 quadrupole couplings of various elements lay typically 10% from the measured ones, and within 25% four times in five, though small ones can be far off."}, "notes": ["The gradients are for atoms at rest. Vzz is the tensor's principal value of largest size. A coupling is the size of eQVzz/h, for the isotope's tabulated quadrupole moment Q (Stone, IAEA, INDC(NDS)-0833, 2021). A site's number counts its element's sites in the structure's order.", "The remaining notes are on the crystal's structure and ground state.", "r²SCAN binds monovalent Cu in oxides too weakly against divalent Cu and the metal, by about 0.1 eV for each Cu atom in our test against measurement. So it makes Cu₂O unstable against CuO and Cu, though the real one is stable."], "caution": "Some of these results are doubtful; see the notes after them.", "values": {"sites": {"Zr1": {"Vzz_1e21_V_per_m2": -4.79, "asymmetry": 0.34, "isotope": "91Zr", "quadrupole_coupling_size_MHz": 20.4, "highest_NQR_line_MHz": 5.99}, "Zr2": {"Vzz_1e21_V_per_m2": -1.48, "asymmetry": 0.62, "isotope": "91Zr", "quadrupole_coupling_size_MHz": 6.3, "highest_NQR_line_MHz": 1.77}, "Cu": {"Vzz_1e21_V_per_m2": 5.12, "asymmetry": 0.83, "Vzz_axis": "along a", "isotope": "63Cu", "quadrupole_coupling_size_MHz": 27.2, "highest_NQR_line_MHz": 15.1}, "O": {"Vzz_1e21_V_per_m2": -0.61, "asymmetry": 0.91, "isotope": "17O", "quadrupole_coupling_size_MHz": 0.378, "highest_NQR_line_MHz": 0.101}}}, "structure": {"cell": {"a": 3.366, "b": 11.081, "c": 8.811}, "sites": [["Zr", "4c", 0, 0.059, 0.25], ["Zr", "8f", 0, 0.3686, 0.054], ["Cu", "4c", 0, 0.751, 0.25], ["O", "4a", 0, 0, 0]], "relaxed_in": "r²SCAN", "starting_structure": "a calculated one from the Alexandria database"}, "ground_state": {"method": "r²SCAN", "program": "dft", "energy_above_hull_meV_per_atom": 8, "magnetic_order": "none"}, "notes_on_the_results": {"notes": ["By Löwdin's projections, Cu's d orbitals hold 9.61 electrons, and dxy + dx²−y² − (dxz + dyz)/2 − dz² is −0.02, with z along the axis of Vzz. These counts move charge from anions to cations, so they compare only between sites with like neighbours, and to about 0.03 electron. A positive imbalance makes Vzz more positive, but uneven p orbitals, which aren't counted, often outweigh it.", "At Zr1, Zr2 and O, a coarser mesh of k-points may change the gradient by up to a quarter, or by 0.04 × 10²¹ V/m² where it is small.", "Where the asymmetry is near 1, Vzz's sign and axis say little."]}, "run_times": {"this_property": ["r²SCAN single point with electric field gradients, 2 runs (10 atoms): 13 s (1,176 k-points) and 24 s (2,430 k-points) on 16 vCPUs (AMD EPYC).", "r²SCAN single point (10 atoms, 576 k-points): 34 s on 4 vCPUs (AMD EPYC).", "Together these used 12 vCPU-minutes."]}}